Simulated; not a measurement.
{"formula": "CrNb2O6", "space_group": "C2/c", "property": "band gap and magnetic moments under pressure", "method": {"name": "r²SCAN+U (U = 1 eV on Cr), from cells of slightly less and more volume with the shape and atoms relaxed, at 0 K", "program": "dft", "known_error": "In our tests of r²SCAN on nine mostly stiff crystals without moments, the gap's dE/d ln V was on average 1.0 eV from the measured one and its dE/dP 7 meV per GPa, though a soft crystal's error per GPa can be many times that, and those tests say nothing of a magnet's slopes."}, "notes": ["The remaining notes are on the crystal's structure and ground state.", "In our tests on oxides, the gap in r²SCAN with a U missed measured ones by 0.5 eV on average, and was about as often too wide as too narrow.", "r²SCAN+U can choose the wrong magnetic order, or give one to a crystal that really has none."], "caution": "Some of these results are doubtful; see the notes after them.", "structure": {"cell": {"a": 17.575, "b": 4.744, "c": 5.741, "beta": 99.62}, "sites": [["Cr", "4e", 0, 0.004, 0.25], ["Nb", "8f", 0.1712, 0.249, 0.6391], ["O", "8f", 0.0776, 0.0493, 0.5381], ["O", "8f", 0.1403, 0.4801, 0.8587], ["O", "8f", 0.2231, 0.0411, 0.3514]], "relaxed_in": "r²SCAN+U (U = 1 eV on Cr)", "starting_structure": "a calculated one from the Open Quantum Materials Database"}, "values": {"gap_slope_with_pressure_meV_per_GPa": 4.4, "gap_slope_with_log_volume_eV": -0.48, "least_direct_gap_slope_with_log_volume_eV": -0.42, "log_moment_slope_with_log_volume": 0.08, "hydrostatic_bulk_modulus_GPa": 108}, "ground_state": {"method": "r²SCAN+U", "program": "dft", "energy_above_hull_meV_per_atom": 50, "band_gap_eV": 1.79, "magnetic_order": "antiferromagnetic"}, "notes_on_the_results": {"notes": ["With 2% less and more volume (steps of 0.02 in ln V), and the shape and atoms relaxed, in the same magnetic order, the pressure changes by +2.14 and −2.18 GPa, which is a bulk modulus of 108 GPa. Each 1% of volume changes a by 0.35%, b by 0.55% and c by 0.10%, and the angles too.", "The r²SCAN+U gap changes by +13 meV when squeezed and by −6 meV when stretched, so dE/d ln V is −0.48 eV and dE/dP is 4.4 meV per GPa. The two sides differ, so that slope is rough.", "The least direct gap changes by +12 meV when squeezed and by −5 meV when stretched, so its dE/d ln V is −0.42 eV and its dE/dP is 3.9 meV per GPa. The two sides differ, so that slope is rough.", "The integral of the spin density's size, which is 0.44 μB per atom, changes by −0.14% when squeezed and by +0.16% when stretched, so d ln m/d ln V is 0.08.", "A slope of under 1 eV in the volume is within the method's error, so even its sign is unsure.", "The remaining notes are on the crystal's structure and ground state.", "Another structure of this formula, one built by analogy with a form of CrTa₂O₆, in space group P4_2/mnm, lies 46 meV per atom below the crystal."]}, "run_times": {"this_property": ["r²SCAN+U relaxation in a fixed cell, 11 runs (36 atoms, 96 k-points, spin-polarised): from 77 s (1 step) to 4.8 min (6 steps) on 16 vCPUs, summing to 33 min.", "r²SCAN+U single point with band energies, 3 runs (36 atoms, 96 k-points, bands at 83 k-points, spin-polarised): 2.6 to 2.8 min each on 16 vCPUs (Intel Xeon), summing to 8.1 min.", "Together these used 11 vCPU-hours."]}}